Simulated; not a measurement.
{"formula": "BaLaMgTaO6", "space_group": "F-43m", "property": "electronic permittivity and Born charges", "method": {"name": "HSE06 perturbation theory, with the ions held, on the structure from r²SCAN", "program": "dft", "known_error": "In our tests of HSE06 on 19 crystals without moments, the electronic permittivity was typically 2% from the measured one, and at worst 35% too low."}, "notes": ["The indices and the reflectance, at normal incidence, hold well below the gap and above the vibrations, and the polarisability is by Clausius and Mossotti's relation.", "Tensors have x along a and y in the plane of a and b, and a Born tensor is that of the atom at its site's listed position, with a row for each direction of the field.", "The values leave out spin–orbit coupling.", "The remaining notes are on the crystal's structure and ground state.", "In a wide-gap oxide of Ti, V, Nb, Ta, Mo or W, the gap in r²SCAN is typically 0 to 15% below the measured edge of absorption, by our tests."], "caution": "Some of these results are doubtful; see the notes after them.", "values": {"electronic_permittivity": 4.24, "refractive_index": 2.06, "principal_refractive_indices": [2.06, 2.06, 2.06], "birefringence": 0.0, "reflectance_below_the_gap": 0.12, "electronic_polarisability_Å3_per_formula_unit": 16.2, "electronic_permittivity_tensor": [[4.24, 0, 0], [0, 4.24, 0], [0, 0, 4.24]], "born_charges_e": [{"site": "Ba", "mean": 2.75}, {"site": "La", "mean": 4.46}, {"site": "Mg", "mean": 2.49}, {"site": "Ta", "mean": 5.77}, {"site": "O", "mean": -2.58, "tensor": [[-3.37, 0, 0], [0, -2.18, -0.16], [0, -0.16, -2.18]]}]}, "structure": {"cell": {"a": 8.049}, "sites": [["Ba", "4a", 0, 0, 0], ["La", "4b", 0.5, 0.5, 0.5], ["Mg", "4c", 0.25, 0.25, 0.25], ["Ta", "4d", 0.75, 0.75, 0.75], ["O", "24g", 0.5044, 0.25, 0.25]], "relaxed_in": "r²SCAN", "starting_structure": "a calculated one from the Materials Project"}, "ground_state": {"method": "r²SCAN", "program": "dft", "energy_above_hull_meV_per_atom": 58, "magnetic_order": "none"}, "notes_on_the_results": {"notes": ["The structure's stability wasn't tested in HSE06. In r²SCAN a vibration at Γ is imaginary, at 197i cm⁻¹."]}, "run_times": {"this_property": ["HSE06 single point (10 atoms, 3×3×3 k-mesh): 12 s on 16 vCPUs (Intel Xeon).", "HSE06 DFPT permittivity and Born charges with their ground state (10 atoms, 3×3×3 k-mesh, further k-points of its own for the field's response): 21 s on 16 vCPUs (Intel Xeon).", "Together these used 8.8 vCPU-minutes."]}}